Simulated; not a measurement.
{"reaction": "YCl3 → YCl2 + Cl", "what": "Loss of Cl from yttrium trichloride as a radical, in the gas", "about": "Each species is calculated as one uncharged molecule in vacuum, in its lowest form found, whatever its form in a real solid, liquid or vapour. Molecules are chosen to fill series, and some have never been made.", "series": ["Loss of Cl from MCl3 as a radical, in the gas", "Loss of X from YCl2X as a radical, in the gas", "Loss of X from YX3 as a radical, in the gas", "Loss of Cl from YClₙ as a radical, in the gas"], "method": {"program": "The DFT code, in Gaussian basis sets, with all electrons and scalar relativity (X2C).", "structures": "Shapes, conformers and spins were searched with the learned potential OrbMol-v2. The lowest few of each spin were then relaxed in PBE0-D3(BJ), which also gave the harmonic vibrations. That used x2c-TZVPPall on C and H, and the energies' basis on other atoms.", "energies": "Single points on those structures, each with a search for lower electronic states, in x2c-TZVPPall (quadruple zeta from K on) with added diffuse functions, and with no counterpoise correction. Open shells are unrestricted, and so is a singlet where that lowers it. Each species has the spin that is lowest in ωB97M-V, which is the main method. ωB97M(2) is a double hybrid. Its second-order term can fail badly for a partly filled d shell, above all in the first row.", "CCSD(T)": "On restricted Hartree–Fock orbitals, in x2c-TZVPPall, plus MP2's change on going to x2c-QZVPPall with added diffuse functions. Hf to Hg instead have cc-pwCVTZ-PP and cc-pwCVQZ-PP, with core potentials. The valence is correlated, with any shells just under it, and the rest is frozen. It isn't extrapolated to a complete basis.", "thermal_terms": "An ideal gas at 1 bar, of rigid rotors with PBE0-D3(BJ)'s unscaled harmonic vibrations. The entropy of modes under about 100 cm⁻¹ is damped by Grimme's formula. Only one conformer counts, so entropies and free energies of floppy molecules are rough. All the methods share these terms, and the spin–orbit shift.", "charges_and_bond_orders": "Intrinsic charges and spin populations come from the DFT code's own form of intrinsic atomic orbitals, and bond orders are Wiberg–Mayer indices in similar orbitals.", "spin_orbit_coupling": "Its shift is that of self-consistent two-component PBE0, in a triple-zeta basis with spin–orbit core potentials on heavy atoms. A light degenerate radical has its first-order lowering instead, and a free F, Cl or Br atom has its hydride's shift plus that lowering (an atom's from the DFT code's built-in PBE atom)."}, "check_against_measurements": "This reaction counts as unchecked, as the check had too few cases like it. On 30 measured transition metals' bond enthalpies (nearly all to F, Cl or methyl, and none of them to Zr or Hf), ωB97M-V is off by a mean of 18 kJ/mol (4.8%), and passes the marks that were set beforehand.", "check_of_the_search": "Of 139 random reactions that were searched again, with 2.5 times the effort and other random starts, 0 of 263 species and 2 of 32 saddles came out over 4 kJ/mol lower. The largest fall in a barrier was 41 kJ/mol (13%). The reaction enthalpies moved by a mean of 0.1 kJ/mol (0.04%). That leaves out 1 whose repeat hadn't ended.", "products_less_reactants": {"enthalpy_at_298_K_kJ_per_mol": {"ωB97M-V": 520.6, "PBE0-D3(BJ)": 509.0, "r²SCAN-D4": 516.1, "ωB97M(2)": 507.1, "CCSD(T)": 510.8}, "agreement": "The 5 values agree on its sign. They span 14 kJ/mol, or 3% of ωB97M-V's.", "its_parts_kJ_per_mol": {"ωB97M-V electronic energy": 526.2, "spin–orbit shift": -3.7, "PBE0-D3(BJ) zero-point energy": -3.0, "heating to 298 K": 1.2}, "PBE0-D3(BJ)_entropy_at_298_K_J_per_mol_K": 134, "ωB97M-V_Gibbs_energy_at_1_bar_kJ_per_mol": {"298 K": 481, "500 K": 452, "700 K": 423}, "D3(BJ)_dispersion's_part_of_PBE0's_value_kJ_per_mol": 2.7}, "the_broken_bond_in_PBE0-D3(BJ)": {"ligand": "Cl", "distances_Å": {"Y–Cl": 2.431}, "bond_order": 0.94, "relaxed_force_constant_N_per_m": 194, "ligand's_intrinsic_charge_e": -0.43, "ligand's_Bader_charge_e": -0.72, "electronic_energy_to_part_the_unrelaxed_fragments_kJ_per_mol": 514, "their_relaxation_afterwards_kJ_per_mol": {"the rest": -1, "the ligand": 0}}, "ceilings_on_the_rate": {"method": "A rough ceiling, as no path was searched: the equilibrium constant, times the rate at which the two products would rejoin if every collision of hard spheres 5 Å across did so, and at most kT/h. A barrier to rejoining, a change of spin or the need to line up makes the real rate lower, perhaps by powers of ten. It's the forward rate alone, in the high-pressure limit, so a small molecule at a reactor's pressure can be far slower, and a surface far faster. The rates aren't checked against measurements, and an error of 10 kJ/mol changes one 8-fold at 300 °C. The methods share their entropies, whose error can be tenfold too, and isn't in the spread.", "200 °C": {"log10_of_the_rate_per_s": {"ωB97M-V": -40.5, "PBE0-D3(BJ)": -39.2, "r²SCAN-D4": -40.0, "ωB97M(2)": -39.0, "CCSD(T)": -39.4}, "spread_across_methods_in_powers_of_ten": 1.5, "in_ωB97M-V": {"set_by": "the products' parting", "ΔH_kJ_per_mol": 520, "log10_of_the_prefactor_of_exp(−ΔH/RT)_per_s": 17.0}}, "300 °C": {"log10_of_the_rate_per_s": {"ωB97M-V": -30.4, "PBE0-D3(BJ)": -29.4, "r²SCAN-D4": -30.0, "ωB97M(2)": -29.2, "CCSD(T)": -29.5}, "spread_across_methods_in_powers_of_ten": 1.2, "in_ωB97M-V": {"set_by": "the products' parting", "ΔH_kJ_per_mol": 520, "log10_of_the_prefactor_of_exp(−ΔH/RT)_per_s": 17.0}}, "400 °C": {"log10_of_the_rate_per_s": {"ωB97M-V": -23.4, "PBE0-D3(BJ)": -22.5, "r²SCAN-D4": -23.0, "ωB97M(2)": -22.3, "CCSD(T)": -22.6}, "spread_across_methods_in_powers_of_ten": 1.0, "in_ωB97M-V": {"set_by": "the products' parting", "ΔH_kJ_per_mol": 520, "log10_of_the_prefactor_of_exp(−ΔH/RT)_per_s": 17.0}}}, "species": [{"species": "YCl3", "name": "yttrium trichloride", "formula": "Cl3Y", "spin": "singlet", "starts_relaxed": {"by the learned potential": 16, "by DFT, until clearly higher": 3}, "in_PBE0-D3(BJ)": {"bonds_to_the_centre": [{"ligand": "Cl", "count": 3, "distances_Å": {"Y–Cl": 2.431}, "bond_order": 0.94, "relaxed_force_constant_N_per_m": 194, "ligand's_intrinsic_charge_e": -0.43}], "angles_degrees": {"Cl–Y–Cl": [120]}, "centre's_charge_e": {"intrinsic": 1.31, "Bader": 2.16}, "dipole_moment_D": 0.02, "highest_filled_level_eV": -9.13, "orbital_gap_eV": 6.29, "zero_point_energy_kJ_per_mol": 7.8, "entropy_at_298_K_J_per_mol_K": 340, "strongest_harmonic_infrared_bands_[cm⁻¹,km/mol]": [[384, 279]], "atoms_Å": "Y 0.000 0.000 0.000; Cl -0.500 -0.157 -2.374; Cl 1.723 1.524 0.785; Cl -1.231 -1.362 1.593"}}, {"species": "YCl2", "name": "yttrium dichloride", "formula": "Cl2Y", "spin": "doublet", "⟨S²⟩_in_ωB97M-V": 0.75, "starts_relaxed": {"by the learned potential": 8, "by DFT, until clearly higher": 3}, "in_PBE0-D3(BJ)": {"bonds_to_the_centre": [{"ligand": "Cl", "count": 2, "distances_Å": {"Y–Cl": 2.416}, "bond_order": 1.0, "relaxed_force_constant_N_per_m": 193, "ligand's_intrinsic_charge_e": -0.42}], "angles_degrees": {"Cl–Y–Cl": [125]}, "centre's_charge_e": {"intrinsic": 0.84, "Bader": 1.48}, "centre's_intrinsic_spin_population": 1.0, "dipole_moment_D": 3.05, "highest_filled_level_eV": -5.04, "orbital_gap_eV": 2.55, "zero_point_energy_kJ_per_mol": 4.7, "entropy_at_298_K_J_per_mol_K": 309, "strongest_harmonic_infrared_bands_[cm⁻¹,km/mol]": [[350, 23], [376, 106]], "atoms_Å": "Y 0.000 0.000 0.000; Cl 2.415 -0.073 0.029; Cl -1.364 0.538 -1.920"}}, {"species": "Cl", "name": "chlorine atom", "formula": "Cl", "smiles": "[Cl]", "spin": "doublet", "⟨S²⟩_in_ωB97M-V": 0.752}], "run_times": ["search over shapes, conformers and spins, with the learned potential OrbMol-v2, 2 runs (3 to 4 atoms): 12 to 13 s each on 4 vCPUs (AMD EPYC).", "PBE0-D3(BJ) relaxations and vibrations, in the DFT code, 3 runs (1 to 4 atoms): 5 to 136 s each on 4 vCPUs (AMD EPYC, Intel Xeon).", "single points in four functionals, with PBE0's charges and bond orders, in the DFT code, 3 runs (1 to 4 atoms): 7 to 52 s each on 4 vCPUs (AMD EPYC, Intel Xeon).", "PBE0 single points without and with spin–orbit coupling, in the DFT code, 3 runs (2 to 4 atoms): 3 to 21 s each on 4 vCPUs (AMD EPYC).", "CCSD(T) in a triple-zeta basis, and MP2 in a quadruple-zeta one, in the DFT code, 2 runs (3 to 4 atoms): 13 to 43 s each on 8 vCPUs (AMD EPYC).", "CCSD(T) in a triple-zeta basis, and MP2 in a quadruple-zeta one, in the DFT code (1 atoms): 4 s on 4 vCPUs (AMD EPYC).", "PBE0-D3(BJ) single points of the two unrelaxed fragments, in the DFT code (3 atoms): 10 s on 4 vCPUs (AMD EPYC)."]}